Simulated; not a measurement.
{"formula": "Zr2TiPd4As4", "space_group": "Pm", "property": "plasma frequency and Fermi velocity", "method": {"name": "r²SCAN", "program": "The DFT code and BoltzTraP2 26.3.1", "known_error": "In our tests on 28 metals, its plasma frequencies missed the measured ones by 13% in the median and were mostly too high, most of all in the magnets Fe and FeSn, at 1.7 and 2.6 times the measured."}, "notes": ["BoltzTraP2 interpolated the bands from 770 irreducible k-points. The sums over the Fermi surface are at 300 K, without spin–orbit coupling. The plasma frequency is Drude's, unscreened. All electrons are taken to have one mean free path λ, which isn't calculated. Correlations that make electrons heavier are left out."], "caution": "Some of these results are doubtful; see the notes after them.", "structure": {"cell": {"a": 6.617, "b": 3.879, "c": 7.631, "beta": 90.72}, "sites": [["Zr", "1a", 0, 0, 0], ["Zr", "1a", 0.498, 0, 0.1384], ["Ti", "1b", 0.5742, 0.5, 0.5124], ["Pd", "1a", 0.4096, 0, 0.7595], ["Pd", "1a", 0.8961, 0, 0.3858], ["Pd", "1b", 0.1875, 0.5, 0.2659], ["Pd", "1b", 0.678, 0.5, 0.8821], ["As", "1a", 0.3018, 0, 0.4517], ["As", "1a", 0.804, 0, 0.6932], ["As", "1b", 0.2752, 0.5, 0.939], ["As", "1b", 0.7842, 0.5, 0.2039]], "relaxed_in": "r²SCAN", "starting_structure": "a calculated one from the Open Quantum Materials Database"}, "values": {"plasma_frequency_eV": 1.09, "rms_fermi_velocity_1e5_m_per_s": 2.45, "resistivity_times_mean_free_path_1e-16_ohm_m2": 109, "lowest_plasma_frequency_eV": 0.89, "highest_plasma_frequency_eV": 1.2, "resistivity_times_mean_free_path_along_best_axis_1e-16_ohm_m2": 87.6, "resistivity_times_mean_free_path_along_worst_axis_1e-16_ohm_m2": 171}, "ground_state": {"method": "r²SCAN", "program": "dft", "energy_above_hull_meV_per_atom": 18, "magnetic_order": "none"}, "notes_on_the_results": {"notes": ["The plasma frequency is 1.20 eV at 16° from [101], 1.14 along b and 0.89 at 8° from [10−1], with a root mean square of 1.09. On their own k-mesh, these sums have 0.13 states per eV and atom at the Fermi level.", "The resistivity times λ is 87.6 × 10⁻¹⁶ Ω m² along b, 97.2 at 20° from [101] and 171 at 12° from [10−1], with a harmonic mean of 109.", "In this method it has few carriers, whose number rests on a slight overlap of the bands, so these figures are only rough."]}, "run_times": {"this_property": ["r²SCAN single point with band energies, 5 runs (11 atoms, 216 k-points): from 20 s (bands at 105 k-points) to 42 s (bands at 770 k-points) on 16 vCPUs (AMD EPYC), summing to 2.7 min.", "BoltzTraP2, band interpolation and Boltzmann transport, 3 runs (11 atoms, 4 bands): from 2 s (280 irreducible k-points) to 5 s (770 irreducible k-points) on 4 vCPUs (AMD EPYC), summing to 10 s.", "Together these used 43 vCPU-minutes."]}}